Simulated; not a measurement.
{"formula": "YScMg", "space_group": "Cmcm", "property": "magnetic ground state among collinear orders", "method": {"name": "r²SCAN", "program": "dft", "known_error": "On metals with no moment on V to Ni or in an f shell in our tests, it told rightly whether a magnet has a net moment or is an antiferromagnet in 4 of 7, gave moments to 7 of 18 that have no magnetic order, and made weak magnets' moments several times too large. Its competing phases and elements may have used any of our builds. Put on one zero, their energies agreed within 0.13 meV per atom in nine of ten, but about one magnetic run in fifty ended in another state."}, "notes": ["The moments are spins alone, and a site's is that within a sphere whose radius is about 0.4 of its atom's shortest bond."], "caution": "Some of these results are doubtful; see the notes after them.", "structure": {"cell": {"a": 3.535, "b": 16.68, "c": 5.445}, "sites": [["Y", "4c", 0, 0.096, 0.25], ["Sc", "4c", 0, 0.7715, 0.25], ["Mg", "4c", 0, 0.4288, 0.25]], "relaxed_in": "r²SCAN", "starting_structure": "a calculated one from the Alexandria database"}, "values": {"magnetic_order": "ferromagnetic", "kind_of_order_is_decided_in_this_method": true, "net_moment_μB_per_formula_unit": 1.1, "magnetisation_T": 0.16, "site_moments_μB": {"Y": 0.2, "Sc": 0.37, "Mg": 0.04}, "spin_polarisation_at_fermi_level_percent": -8, "list_of_orders": [{"order": "parallel spins", "energy_meV_per_magnetic_atom": 0}, {"order": "spins opposed in none of the Sc–Sc pairs at 3.32 Å, all of the Y–Y pairs at 4.20 Å and all of the Sc–Y pairs at 5.41 Å (0.2 μB on Sc)", "energy_meV_per_magnetic_atom": 6.4}, {"order": "spins opposed in half of the Sc–Sc pairs at 3.32 Å, half of the Y–Y pairs at 4.20 Å and all of the Sc–Y pairs at 5.41 Å (0.2 μB on Sc)", "energy_meV_per_magnetic_atom": 8.3}, {"order": "spins opposed in all of the Sc–Sc pairs at 3.32 Å, all of the Y–Y pairs at 4.20 Å and none of the Sc–Y pairs at 5.41 Å (0.1 μB on Y and 0.2 μB on Sc)", "energy_meV_per_magnetic_atom": 17.0}]}, "ground_state": {"method": "r²SCAN", "program": "dft", "energy_above_hull_meV_per_atom": 35}, "notes_on_the_results": {"notes": ["By their coarse meshes of k-points, the list's energies can be several meV off.", "The polarisation is averaged over about 0.1 eV, and is negative since it favours the minority spin.", "DFT often gives a metal weak moments that the real one lacks, so this one's may not be real.", "This is the lowest state found from 19 collinear starts. The list's distances and energies, per Y or Sc atom, are from rougher runs with fewer k-points, on the structure relaxed from parallel spins. With the full k-points, and relaxed only where that promised a gain, the best other state lies 6.1 meV per Y or Sc atom higher. The list leaves out further states, from +8.5 up."]}}